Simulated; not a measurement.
{"formula": "Hf2TiIr2In3", "space_group": "Amm2", "property": "orbital make-up of the electronic states", "method": {"name": "r²SCAN, with Löwdin's projections of the states", "program": "our DFT code", "known_error": "In our tests on 61 crystals, our DFT code and VASP agreed within 0.05 eV on a centre and 1 point on a share nine times in ten, but another choice of orbitals often changes a share by 10 to 60% of itself, and typically moves a centre by 0.1 eV, or by 0.3 for an early metal's d and 0.7 for a metal's p."}, "notes": ["Our DFT code projects the states on free atoms' orbitals, made orthogonal by Löwdin's method, and our own script averages over energy, so counts and shares are approximate.", "A shell's centre is the mean energy of the middle 80% of its filled states, over all its element's atoms, and its marks are the means around their 10% and 90% points. Its count includes its share of the bonds, so a formally empty shell has one too.", "Energies are from the Fermi level, and states are counted down to −12 eV, or −17 for Hf 5d, Ti 3d, In 5s and In 5p. A shell may have gaps between its marks, so its centre is a mean and needn't be a level. Weight in a distant band can pull a mark far out, and the centre too.", "Densities of states are of both spins, and are converged to about 5%, except beside narrow peaks and in dips. Those at the Fermi level are averaged over about 0.1 eV, so beside a steep edge they take in its tail.", "The rest of the states lies in shells that aren't named, such as most elements' outer s, or in no orbital, as between the atoms. Most metals' empty p shells aren't projected on, so their neighbours' counts and shares take in part of that weight.", "These states are calculated without spin–orbit coupling, which would split Hf 5d, In 5p and Ir 5d."], "values": {"filled_shells": {"Hf 5d": {"electrons_per_atom": 3.0, "centre_eV": -3.08, "lower_mark_eV": -5.9, "upper_mark_eV": -0.7}, "Ti 3d": {"electrons_per_atom": 2.8, "centre_eV": -2.31, "lower_mark_eV": -4.9, "upper_mark_eV": -0.5}, "Ir 5d": {"electrons_per_atom": 7.9, "centre_eV": -3.51, "lower_mark_eV": -5.0, "upper_mark_eV": -2.0}, "In 5s": {"electrons_per_atom": 1.1, "centre_eV": -6.47, "lower_mark_eV": -9.2, "upper_mark_eV": -2.3}, "In 5p": {"electrons_per_atom": 2.3, "centre_eV": -3.48, "lower_mark_eV": -7.4, "upper_mark_eV": -0.8}}, "states_at_the_fermi_level_per_eV_per_atom": 0.27, "mean_states_per_eV_per_atom_in_ranges_from_the_fermi_level": {"−1.5 to 0 eV": 0.47, "−0.3 to 0 eV": 0.2, "0 to 0.3 eV": 0.47, "0 to 1.5 eV": 0.82}, "shares_at_the_fermi_level_percent": {"Hf 5d": 26, "Ir 5d": 24, "Ti 3d": 24, "In 5p": 17, "In 5s": 4, "the rest": 5}, "states_at_the_fermi_level_per_eV_per_atom_of_its_element": {"Hf 5d": 0.28, "Ti 3d": 0.52, "Ir 5d": 0.27, "In 5s": 0.026, "In 5p": 0.12}}, "structure": {"cell": {"a": 3.158, "b": 12.973, "c": 7.436}, "sites": [["Hf", "4d", 0, 0.2101, 0], ["Ti", "2a", 0, 0, 0.37], ["Ir", "4e", 0.5, 0.1625, 0.2933], ["In", "2b", 0.5, 0, 0.0274], ["In", "4e", 0.5, 0.1139, 0.673]], "relaxed_in": "r²SCAN", "starting_structure": "a calculated one from the Open Quantum Materials Database"}, "ground_state": {"method": "r²SCAN", "program": "our DFT code", "energy_above_hull_meV_per_atom": 14, "magnetic_order": "none"}, "notes_on_the_results": {"notes": ["Within 1.5 eV of the Fermi level the density of states, per eV and atom and averaged over about 0.1 eV, is highest (1.45) at +1.40 eV. Within 1.5 eV of the Fermi level it is lowest (0.19) at −0.15 eV."]}, "run_times": {"this_property": ["Our DFT code, r²SCAN single point with density of states (8 atoms, 396 k-points, 2,100-point k-mesh for the density of states): 44 s on 16 vCPUs (AMD EPYC)."]}}